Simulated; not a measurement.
{"formula": "Ti5Si3", "space_group": "P6_3/mcm", "property": "the elastic constants, and the bulk, shear and Young's moduli", "method": {"name": "small strains, starting from the crystal as relaxed in revPBE+D3", "program": "our DFT code", "run_in": "revPBE+D3", "as_run": ["Our DFT code strained the relaxed crystal, in revPBE+D3."], "in_general": "The cell is strained slightly along each independent direction, its atoms are relaxed, and the elastic constants are read from the stresses, in the ground state's own method and magnetic order. The moduli are Hill's means for a dense polycrystal at 0 K. They say how a perfect crystal gives at first, and nothing of when it yields or breaks. Our DFT code, VASP or ABINIT gives the forces and stresses, and our own scripts fit the constants to them. Outside our DFT code they also relax the atoms, and they correct VASP's stress for its cutoff."}, "notes": ["Our DFT code strained the relaxed crystal, in revPBE+D3."], "structure": {"cell": {"a": 7.319, "c": 4.991}, "sites": [["Ti", "4d", "1/3", "2/3", 0], ["Ti", "6g", 0.2463, 0, 0.25], ["Si", "6g", 0.6061, 0, 0.25]], "relaxed_in": "revPBE+D3", "starting_structure": "a measured one from the Crystallography Open Database"}, "values": {"bulk_modulus_in_GPa": 160, "shear_modulus_in_GPa": 111, "Young's_modulus_in_GPa": 270}, "notes_on_the_results": {"notes": ["Elastic constants in GPa (atoms relaxed under strains of about 2%, x along a and y in the plane of a and b): C₁₁ = 325, C₁₂ = 126, C₁₃ = 58.6, C₃₃ = 310, C₄₄ = 111.", "A polycrystal, by Hill's mean: bulk modulus 160 GPa, shear modulus 111 GPa, Young's modulus 270 GPa, Poisson's ratio 0.22."]}, "run_times": {"this_calculation": ["Our DFT code, revPBE+D3 relaxation in a fixed cell for the elastic constants, 4 runs (16 atoms, 1,400 k-points): from 15 s (4 steps) to 2.5 min (5 steps) on 16 vCPUs, summing to 5.4 min."]}}